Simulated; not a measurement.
{"reaction": "[GaF]2 → 2 GaF", "what": "Splitting the dimer of gallium monofluoride, in the gas", "about": "Each species is calculated as one uncharged molecule in vacuum, in its lowest form found, whatever its form in a real solid, liquid or vapour. Molecules are chosen to fill series, and some have never been made.", "series": ["Splitting the dimer of MF, in the gas", "Splitting the dimer of GaZ, in the gas"], "method": {"program": "The DFT code, in Gaussian basis sets, with all electrons and scalar relativity (X2C).", "structures": "Shapes, conformers and spins were searched with the learned potential OrbMol-v2. The lowest few of each spin were then relaxed in PBE0-D3(BJ), which also gave the harmonic vibrations. That used x2c-TZVPPall on C and H, and the energies' basis on other atoms.", "energies": "Single points on those structures, each with a search for lower electronic states, in x2c-TZVPPall (quadruple zeta from K on) with added diffuse functions, and with no counterpoise correction. Open shells are unrestricted, and so is a singlet where that lowers it. Each species has the spin that is lowest in ωB97M-V, which is the main method. ωB97M(2) is a double hybrid.", "CCSD(T)": "On restricted Hartree–Fock orbitals, in x2c-TZVPPall, plus MP2's change on going to x2c-QZVPPall with added diffuse functions. Hf to Hg instead have cc-pwCVTZ-PP and cc-pwCVQZ-PP, with core potentials. The valence is correlated, with any shells just under it, and the rest is frozen. It isn't extrapolated to a complete basis.", "thermal_terms": "An ideal gas at 1 bar, of rigid rotors with PBE0-D3(BJ)'s unscaled harmonic vibrations. The entropy of modes under about 100 cm⁻¹ is damped by Grimme's formula. Only one conformer counts, so entropies and free energies of floppy molecules are rough. All the methods share these terms, and the spin–orbit shift.", "charges_and_bond_orders": "Intrinsic charges and spin populations come from the DFT code's own form of intrinsic atomic orbitals, and bond orders are Wiberg–Mayer indices in similar orbitals.", "spin_orbit_coupling": "Only degenerate radicals' first-order lowering is counted, from their PBE0 orbitals, or for a free atom from the DFT code's built-in PBE atom."}, "check_against_measurements": "On 20 measured enthalpies of splitting dimers (halides of Li, Na, K, Al, Ga, In, Sn and Fe, and Al2Me6), ωB97M-V is off by a mean of 5 kJ/mol (3.1%), and passes the marks that were set beforehand. Its changes between like molecules are 14% off, and 28 of the 28 clear ones have the right sign. The other methods' mean errors are PBE0-D3(BJ) 3.7%, r²SCAN-D4 3.7%, ωB97M(2) 2.9%, CCSD(T) 1.5% on 12. CCSD(T)'s leaves out 2 cases with a free Cu atom or opposed spins, withheld by a rule made after this check showed that such values can be far off.", "check_of_the_search": "Of 139 random reactions that were searched again, with 2.5 times the effort and other random starts, 0 of 263 species and 2 of 32 saddles came out over 4 kJ/mol lower. The largest fall in a barrier was 41 kJ/mol (13%). The reaction enthalpies moved by a mean of 0.1 kJ/mol (0.04%). That leaves out 1 whose repeat hadn't ended.", "products_less_reactants": {"enthalpy_at_298_K_kJ_per_mol": {"ωB97M-V": 90.1, "PBE0-D3(BJ)": 86.4, "r²SCAN-D4": 95.1, "ωB97M(2)": 85.8, "CCSD(T)": 85.9}, "agreement": "The 5 values agree on its sign. They span 9 kJ/mol, or 10% of ωB97M-V's.", "its_parts_kJ_per_mol": {"ωB97M-V electronic energy": 91.7, "spin–orbit shift": 0.0, "PBE0-D3(BJ) zero-point energy": -2.2, "heating to 298 K": 0.6}, "PBE0-D3(BJ)_entropy_at_298_K_J_per_mol_K": 134, "ωB97M-V_Gibbs_energy_at_1_bar_kJ_per_mol": {"298 K": 50, "500 K": 23, "700 K": -3}, "D3(BJ)_dispersion's_part_of_PBE0's_value_kJ_per_mol": 4.3}, "ceilings_on_the_rate": {"method": "A rough ceiling, as no path was searched: the equilibrium constant, times the rate at which the two products would rejoin if every collision of hard spheres 5 Å across did so, and at most kT/h. A barrier to rejoining, a change of spin or the need to line up makes the real rate lower, perhaps by powers of ten. It's the forward rate alone, in the high-pressure limit, so a small molecule at a reactor's pressure can be far slower, and a surface far faster. The rates aren't checked against measurements, and an error of 10 kJ/mol changes one 8-fold at 300 °C. The methods share their entropies, whose error can be tenfold too, and isn't in the spread.", "200 °C": {"log10_of_the_rate_per_s": {"ωB97M-V": 6.5, "PBE0-D3(BJ)": 6.9, "r²SCAN-D4": 6.0, "ωB97M(2)": 7.0, "CCSD(T)": 7.0}, "spread_across_methods_in_powers_of_ten": 1.0, "in_ωB97M-V": {"set_by": "the products' parting", "ΔH_kJ_per_mol": 88, "log10_of_the_prefactor_of_exp(−ΔH/RT)_per_s": 16.3}}, "300 °C": {"log10_of_the_rate_per_s": {"ωB97M-V": 8.2, "PBE0-D3(BJ)": 8.5, "r²SCAN-D4": 7.7, "ωB97M(2)": 8.6, "CCSD(T)": 8.6}, "spread_across_methods_in_powers_of_ten": 0.8, "in_ωB97M-V": {"set_by": "the products' parting", "ΔH_kJ_per_mol": 88, "log10_of_the_prefactor_of_exp(−ΔH/RT)_per_s": 16.2}}, "400 °C": {"log10_of_the_rate_per_s": {"ωB97M-V": 9.4, "PBE0-D3(BJ)": 9.7, "r²SCAN-D4": 9.0, "ωB97M(2)": 9.7, "CCSD(T)": 9.7}, "spread_across_methods_in_powers_of_ten": 0.7, "in_ωB97M-V": {"set_by": "the products' parting", "ΔH_kJ_per_mol": 87, "log10_of_the_prefactor_of_exp(−ΔH/RT)_per_s": 16.1}}}, "species": [{"species": "[GaF]2", "name": "gallium monofluoride dimer", "formula": "F2Ga2", "spin": "singlet", "starts_relaxed": {"by the learned potential": 48, "by DFT, until clearly higher": 3}, "in_PBE0-D3(BJ)": {"bonds_to_the_centre": [{"ligand": "F", "count": 2, "binds": "bridging", "distances_Å": {"Ga–F": [2.018, 2.018]}, "sum_of_those_bonds'_orders": 0.81, "ligand's_intrinsic_charge_e": -0.55}], "angles_degrees": {"F–Ga–F": [76]}, "distance_between_the_centres_Å": 3.177, "bond_order_between_the_centres": 0.15, "centre's_charge_e": {"intrinsic": 0.55, "Bader": 0.81}, "dipole_moment_D": 0.0, "highest_filled_level_eV": -7.02, "orbital_gap_eV": 5.69, "zero_point_energy_kJ_per_mol": 9.5, "entropy_at_298_K_J_per_mol_K": 322, "strongest_harmonic_infrared_bands_[cm⁻¹,km/mol]": [[324, 70], [370, 376]], "atoms_Å": "Ga 0.000 0.000 0.000; F 0.943 -0.092 1.781; Ga -0.246 -1.280 2.897; F -1.190 -1.188 1.116"}}, {"species": "GaF", "name": "gallium monofluoride", "formula": "FGa", "spin": "singlet", "spins_tried": ["singlet", "triplet"], "starts_relaxed": {"by the learned potential": 14, "by DFT, until clearly higher": 2}, "in_PBE0-D3(BJ)": {"bonds_to_the_centre": [{"ligand": "F", "count": 1, "distances_Å": {"Ga–F": 1.783}, "bond_order": 0.75, "relaxed_force_constant_N_per_m": 327, "ligand's_intrinsic_charge_e": -0.59}], "centre's_charge_e": {"intrinsic": 0.59, "Bader": 0.77}, "dipole_moment_D": 2.36, "highest_filled_level_eV": -7.95, "orbital_gap_eV": 6.53, "zero_point_energy_kJ_per_mol": 3.6, "entropy_at_298_K_J_per_mol_K": 228, "strongest_harmonic_infrared_bands_[cm⁻¹,km/mol]": [[610, 129]], "atoms_Å": "Ga 0.000 0.000 0.000; F -0.144 -1.526 0.911"}}], "notes_on_the_results": {"remarks": ["The dimer is bridged by 2 F."]}, "run_times": ["search over shapes, conformers and spins, with the learned potential OrbMol-v2, 2 runs (2 to 4 atoms): 9 to 24 s each on 4 vCPUs (AMD EPYC, Intel Xeon).", "PBE0-D3(BJ) relaxations and vibrations, in the DFT code, 2 runs (2 to 4 atoms): 28 to 134 s each on 4 vCPUs (AMD EPYC).", "single points in four functionals, with PBE0's charges and bond orders, in the DFT code, 2 runs (2 to 4 atoms): 15 to 55 s each on 4 vCPUs (AMD EPYC).", "CCSD(T) in a triple-zeta basis, and MP2 in a quadruple-zeta one, in the DFT code (4 atoms): 22 s on 8 vCPUs (AMD EPYC).", "CCSD(T) in a triple-zeta basis, and MP2 in a quadruple-zeta one, in the DFT code (2 atoms): 6 s on 4 vCPUs (AMD EPYC)."]}